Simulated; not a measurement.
{"guest": "Si", "face": "TaSi₂(10-12)", "about": "Si in place of Ta, from the face inwards. That bears on whether it gathers at the face of a growing film of TaSi2, or is buried in it. The face was cut from the crystal with a = 4.80, c = 6.59 Å, with Si outermost.", "method": "Plane-wave PAW DFT in VASP 6.6.1, with its usual datasets at 450 eV. rev-vdW-DF2 made the structures, from the proposals of the learned potential PET-MAD. RPBE, BEEF-vdW and r²SCAN+rVV10 are single points on those, with all lengths scaled to each one's own lattice. The face is an ideal one, in a small cell with no other defect, and energies are electronic unless they say otherwise. The slab is Ta24Si52, 10.2 Å thick with its lowest 24 atoms held, in a cell of 1.02 nm² by 23.9 Å. Its k-mesh is 2×2 shifted for structures and 4×3 shifted for energies, which are extrapolated from a Gaussian smearing of 0.2 eV, and have a dipole correction. The slab's runs have no spin, and each state was tested for a magnet from one start in rev-vdW-DF2. As the clean slab relaxed, an atom moved by 0.37 Å from the ideal cut. Against rev-vdW-DF2's, lengths are +0.6% in RPBE, +0.0% in BEEF-vdW, -0.5% in r²SCAN+rVV10. The guest is counted from solid Si, and the atom that it replaces from solid Ta, which needn't be in equilibrium with this compound.", "search": "One Ta atom was replaced in each of 4 of its planes. At each site, PET-MAD relaxed 32 starts up to 1.5 Å off the site, and DFT the lowest one or two that stayed within 2.4 Å of it and left the other atoms on theirs. Any structure in which whole planes of the film had slid was set aside, even if lower, since these values are for the unfaulted film. The guest may be lower between the atoms, on top of the face, or where a neighbour has filled the site, none of which is sought here, and nor is any barrier.", "known_errors": ["Our check against measurements, mostly quoted ones, had only lone atoms in pure metals, with no halogen and only two on a lattice site. It added the interstitials' zero-point energies. For the deepest H's energy against the enthalpy of solution in the bulk, in 14 cases (H), rev-vdW-DF2 was off by a mean 0.11 eV (24% of their mean size), and by 21% in the changes between them, which met our mark. The first figure is 42% in RPBE, 52% in BEEF-vdW and 23% in r²SCAN+rVV10. For the face's state against the deepest, beside the enthalpy of segregation, in 15 cases (C, S, Si and H), rev-vdW-DF2 was off by a mean 0.29 eV (23% of their mean size), and by 56% in the changes between them, which missed our mark. The first figure is 25% in RPBE, 25% in BEEF-vdW and 30% in r²SCAN+rVV10. Those on a lattice site were off by 0.70 eV (50%) and 0.75 eV (79%), against measurements that we had marked beforehand as weak.", "In random samples, the differences between a case's states and tops moved by a mean 0.01 eV (1% of their mean size) and at most 0.10 eV, in 174 cases, with two more k-points each way in rev-vdW-DF2. Lone atoms' formation energies then moved by a mean 0.01 eV (1% of their mean size) and at most 0.14 eV, in 171 cases. The Bader charges' grid wasn't tested.", "Our DFT code, a second code with its own datasets, differed on the energies between states and tops by a mean 0.02 eV (1% of their mean size) and at most 0.14 eV, in 122 cases, and in r²SCAN+rVV10 by a mean 0.02 eV (1% of their mean size) and at most 0.15 eV, in 122 cases. It didn't repeat the formation energies.", "On lattice sites, a larger slab moved those differences in rev-vdW-DF2 by a mean 0.11 eV (13% of their mean size) and at most 0.53 eV, in 18 cases, and the formation energies by a mean 0.09 eV (5% of their mean size) and at most 0.59 eV, in 20 cases.", "Between the atoms, a larger slab moved those differences in rev-vdW-DF2 by a mean 0.08 eV (4% of their mean size) and at most 0.37 eV, in 9 cases, and the formation energies by a mean 0.05 eV (4% of their mean size) and at most 0.20 eV, in 9 cases.", "With three times the starts, on the same potential, 1 of 119 states and 1 of 15 tops were new or over 0.05 eV lower."], "sites": [{"site_under_the_outermost_atoms_Å": 0.8, "the_guest_lies": "beside or over the vacancy, rather than in it", "formation_energy_eV": {"rev-vdW-DF2": 2.39, "RPBE": 2.48, "BEEF-vdW": 2.5, "r²SCAN+rVV10": 2.72, "range": "0.33 eV, 13% of their mean size", "signs": "agree"}, "energy_over_that_at_4.2_Å_eV": {"rev-vdW-DF2": -1.53, "RPBE": -1.42, "BEEF-vdW": -1.55, "r²SCAN+rVV10": -1.66, "range": "0.24 eV, 16% of their mean size", "signs": "agree"}, "in_rev-vdW-DF2": {"move_off_the_site_Å": 1.11, "height_over_the_clean_face's_outermost_atoms_Å": -0.36, "nearest_neighbours_Å": {"Si": [2.54, 2.54, 2.63, 2.89], "Ta": [2.63]}, "bader_charge_e": -0.04, "largest_move_of_a_film_atom_Å": 1.13, "it_and_its_neighbours_Å": "Si 0.00 0.00 -0.36; Si -0.28 -0.24 -2.88; Si -1.62 1.66 -1.39; Si -2.24 -1.23 0.23; Ta -0.35 -2.46 -1.24; Si 2.02 -1.27 -2.00"}}, {"site_under_the_outermost_atoms_Å": 1.2, "the_guest_lies": "beside or over the vacancy, rather than in it", "formation_energy_eV": {"rev-vdW-DF2": 2.23, "RPBE": 2.32, "BEEF-vdW": 2.36, "r²SCAN+rVV10": 2.58, "range": "0.35 eV, 15% of their mean size", "signs": "agree"}, "energy_over_that_at_4.2_Å_eV": {"rev-vdW-DF2": -1.68, "RPBE": -1.58, "BEEF-vdW": -1.69, "r²SCAN+rVV10": -1.8, "range": "0.22 eV, 13% of their mean size", "signs": "agree"}, "in_rev-vdW-DF2": {"move_off_the_site_Å": 2.13, "height_over_the_clean_face's_outermost_atoms_Å": 0.04, "nearest_neighbours_Å": {"Si": [2.3, 2.57, 2.62], "Ta": [2.57]}, "bader_charge_e": -0.12, "largest_move_of_a_film_atom_Å": 1.08, "it_and_its_neighbours_Å": "Si 0.00 0.00 0.04; Si -2.17 0.65 -0.36; Si -0.82 -0.17 -2.39; Ta 1.54 -1.35 -1.52; Si -0.94 -2.33 -0.69"}}, {"site_under_the_outermost_atoms_Å": 3.3, "the_guest_lies": "in the site", "formation_energy_eV": {"rev-vdW-DF2": 3.46, "RPBE": 3.44, "BEEF-vdW": 3.57, "r²SCAN+rVV10": 3.86, "range": "0.42 eV, 12% of their mean size", "signs": "agree"}, "energy_over_that_at_4.2_Å_eV": {"rev-vdW-DF2": -0.46, "RPBE": -0.46, "BEEF-vdW": -0.48, "r²SCAN+rVV10": -0.52, "range": "0.06 eV, 12% of their mean size", "signs": "agree"}, "in_rev-vdW-DF2": {"move_off_the_site_Å": 0.78, "height_over_the_clean_face's_outermost_atoms_Å": -3.16, "nearest_neighbours_Å": {"Si": [2.4, 2.41, 2.45, 2.48, 2.76, 2.8, 2.89], "Ta": [2.73, 2.81]}, "bader_charge_e": -0.19, "largest_move_of_a_film_atom_Å": 0.34, "it_and_its_neighbours_Å": "Si 0.00 0.00 -3.16; Si -2.04 -0.95 -2.31; Si 0.81 0.54 -0.95; Si -0.44 -0.49 -5.52; Si -1.73 1.47 -4.16; Ta -0.50 -2.62 -3.72; Si 0.68 -1.93 -1.31; Si 1.87 -1.54 -4.58; Ta -1.71 1.57 -1.58; Si 0.76 2.66 -2.34"}}, {"site_under_the_outermost_atoms_Å": 4.2, "the_guest_lies": "in the site", "formation_energy_eV": {"rev-vdW-DF2": 3.92, "RPBE": 3.89, "BEEF-vdW": 4.05, "r²SCAN+rVV10": 4.38, "range": "0.49 eV, 12% of their mean size", "signs": "agree"}, "in_rev-vdW-DF2": {"move_off_the_site_Å": 0.77, "height_over_the_clean_face's_outermost_atoms_Å": -3.83, "nearest_neighbours_Å": {"Si": [2.42, 2.51, 2.56, 2.61, 2.67, 2.75, 2.93], "Ta": [2.65, 2.89]}, "bader_charge_e": -0.12, "largest_move_of_a_film_atom_Å": 0.34, "it_and_its_neighbours_Å": "Si 0.00 0.00 -3.83; Si 2.16 -0.88 -3.18; Si -0.68 -2.10 -5.03; Si 0.56 2.33 -2.92; Si 1.80 1.45 -5.03; Ta 0.69 0.14 -1.27; Si -0.50 -1.98 -2.10; Si -1.70 1.22 -2.04; Ta 1.79 -1.06 -5.84; Si -0.63 0.01 -6.69"}}], "doubts": ["Some of these results are doubtful; see the notes after them."], "notes_on_the_results": {"doubts": ["The state at 3.3 Å isn't the lowest that was found. A structure with one of the film's atoms moved by over 1.5 Å lies 0.21 eV lower, in rev-vdW-DF2 on the structures' mesh, and such structures weren't sought for themselves."]}, "run_times": ["rev-vdW-DF2 single points on a crystal at several volumes in VASP, 3 runs (1 to 9 atoms): 395 to 716 s each on 16 vCPUs (AMD EPYC).", "RPBE single points on a crystal at several volumes in VASP, 3 runs (1 to 9 atoms): 23 to 119 s each on 16 vCPUs (AMD EPYC).", "BEEF-vdW single points on a crystal at several volumes in VASP, 3 runs (1 to 9 atoms): 386 to 758 s each on 16 vCPUs (AMD EPYC).", "r²SCAN+rVV10 single points on a crystal at several volumes in VASP, 3 runs (1 to 9 atoms): 97 to 454 s each on 16 vCPUs (AMD EPYC).", "a search with the learned potential PET-MAD, 5 runs (76 atoms): 49 to 93 s each on 16 vCPUs (AMD EPYC, Intel Xeon).", "rev-vdW-DF2 relaxation of a slab in VASP, with the learned potential PET-MAD choosing the steps, 12 runs (76 atoms): 337 to 911 s each on 16 vCPUs (AMD EPYC, Intel Xeon).", "rev-vdW-DF2 single point on a slab in VASP, with Bader's charges by critic2, 5 runs (76 atoms): 461 to 683 s each on 16 vCPUs (AMD EPYC, Intel Xeon).", "RPBE, BEEF-vdW and r²SCAN+rVV10 single points on a slab in VASP, 5 runs (76 atoms): 1,640 to 2,467 s each on 16 vCPUs (AMD EPYC, Intel Xeon).", "rev-vdW-DF2 test for spin in VASP, 5 runs (76 atoms): 762 to 900 s each on 16 vCPUs (AMD EPYC, Intel Xeon)."]}